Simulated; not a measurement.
{"property": "core-level binding energies and their shifts (XPS)", "surface": "Ru(0001), with a quarter layer of O in hcp hollows (2×2)", "species": "aniline (aniline), adsorbed whole. Its N is bonded to 1 Ru of the surface. It donates 1 hydrogen bond.", "structure_from": "r²SCAN+rVV10 in our DFT code relaxed it, after a search with a learned potential. It's the lowest structure found in which the adsorbate stays whole, and its reactions, which may lead lower, weren't searched for. In that functional it lies at -1.77 eV from the clean slab and the free adsorbate.", "series": ["Core levels after adsorption of ammonia and the primary amines, RNH2, on Ru(0001), with a quarter layer of O in hcp hollows (2×2), changing the group R", "Core levels after adsorption of substituted benzenes on Ru(0001), with a quarter layer of O in hcp hollows (2×2), changing the substituent", "Core levels after adsorption of aniline on metals with adsorbed O, changing the metal, with its usual cover of O", "Core levels after adsorption of aniline on the metals, nitrides and oxides that meet in selective deposition, changing the surface", "Core levels after adsorption of aniline on Ru(0001), changing how the surface is ended"], "slab": "The slab was cut from the bulk crystal, with 4 atomic layers. The lowest 2 are held at the bulk's places. Here its cell has 64 Ru, 4 O, N, 6 C and 7 H in all, on 1.01 nm², which makes 0.99 of the added species per nm².", "definition": "A binding energy is the energy that takes one electron out of that atom's core shell, with the other electrons relaxed and the nuclei held, as in the main line of an X-ray photoelectron spectrum (XPS). It counts from the Fermi level. For a shift from a gas, the clean face's work function is added. A shift is this line less the other, so that a positive one is a higher binding energy. Its initial-state part is the change in the depth of the shell's Kohn–Sham level without a hole, and its final-state part is the rest, which is negative where the hole is better screened. Satellites, multiplets and vibrations are left out.", "method": "Plane-wave PAW DFT in VASP 6.6.1, in r²SCAN, RPBE and PBEsol, all on that one structure, with a cutoff of 450 eV, real-space projectors, Gaussian smearing of 0.15 eV, a shifted 3×3 mesh, and the Coulomb kernel cut off across the vacuum. The PAW files are Ru, O, N_GW, C and H. Each energy is the difference of two self-consistent total energies, with and without the hole (ΔSCF). The hole is spherical and has no spin, and the rest of the core is frozen. The runs have no spin. The electron goes to the Fermi level. Our own classical correction, for a charge and its mirror image with the calculated dipole, takes out the repulsion of the hole's periodic images. Charges are Bader's, from critic2, and count the hole's own. They're only a rough guide to a shift, since a hole makes its atom's basin swell, and the border between two atoms of one element moves easily. So a species' gain of Bader electrons overstates what the hole draws from the slab, most of all where its atom is bonded to the surface. A bond here is a distance within about 0.4 Å of the sum of two covalent radii.", "scale": "The calculation gives only differences, so each functional is made to match one measured line of each element, which no shift depends on: N 1s at 405.52 eV in NH3 gas (as given by Jana and Herbert, 2023); C 1s at 290.84 eV in CH4 gas (as given by Wang and Chong, 2025); Ru 3d5/2 at 280 eV from the Fermi level in ruthenium (as given by the X-Ray Data Booklet).", "known_errors": "Our lab check was on faces of metals, clean and with atoms or small molecules. r²SCAN missed 19 measured shifts of the substrate's own top atoms by 0.07 eV on average, or 20% of their mean size (RPBE by 0.06 eV and PBEsol by 0.06 eV), and by 0.1 at most, and had the right sign in 15 of the 15 of 0.2 eV or more. It missed 34 binding energies by 0.20 eV on average, or 0.05% (RPBE by 0.26 eV and PBEsol by 0.27 eV), and by 0.7 at most. In a change of those from one species or surface to another it missed by 0.29 eV, or 23% of the changes' mean size. That met our own marks. It had no case like this one, with such a species on this sort of substrate, so these values' errors may be larger. On the molecules by which we chose the PAW files, r²SCAN's shifts differed on average from those of all-electron PySCF, whose whole core relaxes, by 0.04 eV for N (1%; 8 molecules; 0.02 eV in the final-state part alone), 0.05 eV for C (1%; 10 molecules; 0.03 eV in the final-state part alone) and 0.34 eV for Ru (5%; 3 molecules; 0.07 eV in the final-state part alone). In tests on Al, Cu or Ru, a line moved by 0.02 eV on average and 0.07 at most with the holes twice as far apart, at the same coverage (6 holes, in PBEsol); by 0.01 eV on average and 0.02 at most with a finer k-mesh (6 holes, in PBEsol); by 0.04 eV on average and 0.14 at most with a cutoff of 600 eV and exact projectors (6 holes, in r²SCAN). At the top of a tall species the holes' distance moved one by 0.11 eV. No thicker slab of a metal was tested. No shift of a surface species from a free molecule was checked against measurements, and such a one also has the error of the face's vacuum level. The lines are for this coverage, and include the field of the species in the other cells. In three PBEsol tests outside metals, a quarter of the coverage moved a line by 0.14 to 0.37 eV, or 14 to 27% of the species' change to the vacuum level. A line also depends on its structure: bonds 0.02 Å shorter moved one molecule's Hf 4f by 0.22 eV.", "substrate": {"about": "Its own lines are of a hole in a supercell of 96 atoms of the bulk crystal, at the slab's calculated lattice. The scales' crystals have lattices of their own, so even a pure metal's line can differ a little from the one that sets its scale.", "binding_energy_eV": {"Ru 3d5/2": {"r²SCAN": 279.99, "RPBE": 280.0, "PBEsol": 279.99}}, "clean_face's_work_function_eV": {"r²SCAN": 5.21, "RPBE": 5.02, "PBEsol": 5.3}, "work_function_with_the_species_in_r²SCAN_eV": 4.34}, "lines": [{"line": "N 1s", "atom": "N1", "which_is": "N in aniline, bonded to 2 H and C, and to Ru of the surface", "atoms_like_it_with_itself": 1, "bond_lengths_ang": {"H": [1.02, 1.02], "C": [1.43], "surface Ru": [2.23]}, "hydrogen_bonds": ["donated to O, 2.29 Å from the H"], "height_over_the_clean_face's_outermost_heavy_atom_ang": 1.0, "binding_energy_eV": {"r²SCAN": 399.94, "RPBE": 399.96, "PBEsol": 399.94}, "shifts": [{"from": "free aniline's N bonded to 2 H and C", "eV": {"r²SCAN": -0.13, "RPBE": -0.22, "PBEsol": -0.07}, "initial-state_part_in_r²SCAN_eV": 2.43, "final-state_part_in_r²SCAN_eV": -2.56}], "in_r²SCAN": {"bader_charge_without_and_with_the_hole_e": [-1.26, -1.3], "species'_gain_of_bader_electrons_with_the_hole": 0.39, "correction_for_the_hole's_images_already_included_eV": -0.05}}, {"line": "C 1s", "atom": "C2", "which_is": "C in aniline, bonded to 2 C and N", "atoms_like_it_with_itself": 1, "bond_lengths_ang": {"C": [1.39, 1.39], "N": [1.43]}, "height_over_the_clean_face's_outermost_heavy_atom_ang": 1.9, "binding_energy_eV": {"r²SCAN": 285.43, "RPBE": 285.37, "PBEsol": 285.42}, "shifts": [{"from": "free aniline's C bonded to N and 2 C", "eV": {"r²SCAN": -0.69, "RPBE": -0.8, "PBEsol": -0.68}, "initial-state_part_in_r²SCAN_eV": 1.37, "final-state_part_in_r²SCAN_eV": -2.06}], "in_r²SCAN": {"bader_charge_without_and_with_the_hole_e": [0.21, -0.89], "species'_gain_of_bader_electrons_with_the_hole": 0.54, "correction_for_the_hole's_images_already_included_eV": -0.07}}, {"line": "C 1s", "atom": "C3", "which_is": "C in aniline, bonded to H and 2 C", "atoms_like_it_with_itself": 5, "bond_lengths_ang": {"H": [1.08], "C": [1.39, 1.39]}, "height_over_the_clean_face's_outermost_heavy_atom_ang": 2.9, "binding_energy_eV": {"r²SCAN": 284.34, "RPBE": 284.31, "PBEsol": 284.32}, "shifts": [{"from": "free aniline's C bonded to H and 2 C (the one at 290.08 eV in r²SCAN, 1.39 and 1.39 Å from its heavy neighbours)", "eV": {"r²SCAN": -0.53, "RPBE": -0.63, "PBEsol": -0.52}, "initial-state_part_in_r²SCAN_eV": 1.32, "final-state_part_in_r²SCAN_eV": -1.85}], "in_r²SCAN": {"bader_charge_without_and_with_the_hole_e": [0.07, -1.25], "species'_gain_of_bader_electrons_with_the_hole": 0.59, "range_of_the_like_atoms'_initial-state_shifts_from_this_one_eV": [-0.14, 0.02], "correction_for_the_hole's_images_already_included_eV": -0.1}}, {"line": "Ru 3d5/2", "atom": "Ru4", "which_is": "surface Ru bonded to 9 Ru, and to N of the species", "atoms_like_it_with_itself": 1, "bond_lengths_ang": {"Ru": "2.58 to 2.73", "species N": [2.23]}, "height_over_the_clean_face's_outermost_heavy_atom_ang": -1.2, "binding_energy_eV": {"r²SCAN": 279.68, "RPBE": 279.71, "PBEsol": 279.73}, "shifts": [{"from": "the substrate's own line", "eV": {"r²SCAN": -0.31, "RPBE": -0.29, "PBEsol": -0.26}, "initial-state_part_in_r²SCAN_eV": -0.29, "final-state_part_in_r²SCAN_eV": -0.02}], "in_r²SCAN": {"bader_charge_without_and_with_the_hole_e": [0.12, -0.17], "correction_for_the_hole's_images_already_included_eV": 0.0}}], "agreement_of_the_functionals": {"shifts_whose_sign_they_agree_on": 3, "shifts_whose_sign_they_disagree_on": 0, "other_shifts_within_0.1_eV_of_zero_in_one_or_more": 1, "their_mean_span": "0.11 eV, or 26% of the shifts' mean size"}, "clean_face's_top_atoms'_binding_energies_in_r²SCAN_eV": ["Ru bonded to O and 9 Ru, 1.1 Å deep: 280.10", "Ru bonded to 9 Ru, 1.2 Å deep: 279.49", "Ru bonded to 12 Ru, 3.2 Å deep: 280.20"], "structure": {"about": "In Å, with z along the outward normal. The atoms with lines are numbered, and the rest of the species and the slab's nearest atoms follow.", "cell_ang": [[10.788, 0.0, 0.0], [-5.394, 9.343, 0.0], [0.0, 0.0, 22.0]], "atoms": ["N1 0.00 0.00 0.00", "C2 1.01 -0.59 0.82", "C3 3.15 -0.45 1.90", "Ru4 0.23 -0.13 -2.22", "C 2.13 0.16 1.18", "C 3.06 -1.79 2.25", "C 1.93 -2.53 1.90", "C 0.90 -1.93 1.18", "H -0.91 -0.43 0.17", "H -0.08 1.00 0.18", "H 2.20 1.20 0.89", "H 4.02 0.13 2.17", "H 3.87 -2.27 2.79", "H 1.85 -3.57 2.17", "H 0.02 -2.50 0.90", "O -2.42 -1.68 -1.02", "O 0.25 2.95 -1.02", "Ru -1.12 0.66 -4.28", "Ru 0.26 -1.71 -4.27", "Ru 1.62 0.65 -4.27", "Ru -2.47 -0.05 -2.20", "Ru -1.19 2.17 -2.20", "Ru -1.02 -2.53 -2.19", "Ru 1.68 2.16 -2.19", "Ru 1.52 -2.53 -2.18", "Ru 2.96 -0.04 -2.18", "O 2.98 -1.71 -1.09"]}, "run_times": ["the ground state of a slab in VASP, in PBEsol and then RPBE and then r²SCAN (82 atoms): 2,312 s on 16 vCPUs (AMD EPYC).", "a core hole of a slab in VASP, in PBEsol and then RPBE and then r²SCAN, 4 runs (82 atoms): 1,552 to 2,209 s each on 16 vCPUs (AMD EPYC, Intel Xeon)."]}